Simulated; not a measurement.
{"formula": "La2Cu3Ga", "space_group": "Fmmm", "property": "relaxed structure and formation energy", "method": {"name": "r²SCAN", "program": "dft", "known_error": "On alloys and other crystals with few anions or none in our tests, it missed measured formation enthalpies by 0.05 eV per atom and volumes by 1.5% on average. Its competing phases and elements may have used any of our builds. Put on one zero, their energies agreed within 0.13 meV per atom in nine of ten, but about one magnetic run in fifty ended in another state."}, "notes": ["A learned potential took the relaxation's first steps, and DFT finished it. No distortion of lower symmetry was looked for, except any that an order of spins or orbitals brings, so the crystal may be unstable against one.", "The hull is built from a list of measured and predicted phases of these elements, in the same method. Most of those were relaxed by a learned potential and then loosely by DFT, which in a few left the potential's cell as it was.", "In our tests the cohesive energies of 22 transition metals missed by 0.4 eV per atom on average, and a compound carries its elements' errors in proportion.", "The states at the Fermi level are averaged over about 0.1 eV.", "A label such as La1 counts that element's sites, in the structure's order.", "The formation energy is relative to double hcp La, fcc Cu and α-Ga.", "Our list of phases has no other structure of this formula, so none was compared."], "caution": "Some of these results are doubtful; see the notes after them.", "values": {"formation_energy_eV_per_atom": -0.314, "energy_above_hull_meV_per_atom": 37, "cohesive_energy_eV_per_atom": 4.04, "band_gap_eV": 0.0, "states_at_fermi_level_per_eV_per_atom": 0.87, "unenhanced_sommerfeld_coefficient_mJ_per_K2_per_mol_of_atoms": 2.05, "density_g_per_cm3": 6.89, "volume_Å3_per_atom": 21.63, "magnetic_order": "none", "dimensions_of_bonding": 3, "is_polar": false, "nearest_neighbours_Å": {"Cu–Ga": 2.48, "Cu–Cu": 2.5, "La–Cu": 3.14}, "neighbours": {"La1": "8 Cu (4 at 3.19 and 4 at 3.22 Å), 4 Ga at 3.21 Å and 2 La at 3.98 Å", "La2": "10 Cu (4 at 3.14, 2 at 3.16 and 4 at 3.24 Å), 2 Ga at 3.24 Å and 1 La at 3.80 Å", "Cu1": "2 Cu at 2.52 Å, 1 Ga at 2.53 Å and 6 La (2 at 3.16 and 4 at 3.19 Å)", "Cu2": "1 Ga at 2.48 Å, 2 Cu at 2.50 and 2.52 Å and 6 La (2 at 3.14, 2 at 3.22 and 2 at 3.24 Å)", "Ga": "3 Cu (2 at 2.48 and 1 at 2.53 Å) and 6 La (4 at 3.21 and 2 at 3.24 Å)"}, "lowest_mixture_of_other_formulas": [{"formula": "LaCu2", "space_group": "P6/mmm", "share_of_atoms": 0.75, "formation_energy_eV_per_atom": -0.195, "structure_is_from": "the Materials Project"}, {"formula": "LaGa2", "space_group": "P6/mmm", "share_of_atoms": 0.25, "formation_energy_eV_per_atom": -0.819, "structure_is_from": "the Materials Project"}], "energy_above_that_mixture_meV_per_atom": 37}, "structure": {"cell": {"a": 7.97, "b": 8.634, "c": 15.087}, "sites": [["La", "8f", 0.25, 0.25, 0.25], ["La", "8g", 0.2382, 0, 0], ["Cu", "8i", 0, 0, 0.1675], ["Cu", "16m", 0, 0.2483, 0.4173], ["Ga", "8i", 0, 0, 0.3353]], "relaxed_in": "r²SCAN", "before_relaxation": {"source": "a calculated one from the Alexandria database", "space_group": "Fmmm", "cell": {"a": 7.799, "b": 8.72, "c": 15.35}, "sites": [["La", "8f", 0.25, 0.25, 0.25], ["La", "8g", 0.2402, 0, 0], ["Cu", "8i", 0, 0, 0.1681], ["Cu", "16m", 0, 0.2486, 0.4176], ["Ga", "8i", 0, 0, 0.3348]]}}, "notes_on_the_results": {"notes": ["In a separate calculation of its elastic constants at 0 K, a strain lowered the structure's energy, so it came out mechanically unstable. These values are for it undistorted.", "The relaxed crystal is itself among the listed phases, one from Alexandria.", "No lower state came from starting with parallel or opposed spins. The relaxation ended with a net 0.30 μB in its cell of 12 atoms, which counts as only a trace, so the final run had no spin."]}, "run_times": {"relaxation_and_ground_state": ["The learned potential PET-MAD, first guess at the structure, which DFT may not use (12 atoms): 11 s on 4 vCPUs (Intel Xeon).", "r²SCAN single point, 11 runs: from 8 s (12 atoms, 144 k-points, light settings) to 2.0 min (24 atoms, 72 k-points, spin-polarised, light settings) on 4 vCPUs, summing to 8.2 min.", "r²SCAN single point (24 atoms, 64 k-points, spin-polarised, light settings): 23 s on 16 vCPUs (Intel Xeon).", "r²SCAN relaxation (12 atoms, 189 k-points, spin-polarised, 4 steps): 29 s on 16 vCPUs (AMD EPYC).", "r²SCAN relaxation (12 atoms, 189 k-points, spin-polarised, 4 steps): 4 s on one H100 GPU.", "r²SCAN single point with band energies (12 atoms, 192 k-points, bands at 160 k-points): 12 s on 16 vCPUs (AMD EPYC).", "Together these used 50 vCPU-minutes and 4 s of an H100."]}}